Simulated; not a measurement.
{"formula": "Ba2InO3F", "space_group": "P4/nmm", "property": "point defect", "of": {"defect": "F vacancy"}, "method": {"name": "HSE06 supercell at one k-point, with the atoms held where r²SCAN left them after a search in PBEsol, and corrected for its size", "program": "VASP 6.6.1, with our DFT code for the band gap and the permittivities, and pydefect 0.10.1 for the correction", "known_error": "Seven anion vacancies' levels were 0.5 eV from measured ones on average."}, "notes": ["Charges from +1 to −1 were calculated, in a supercell of 112 atoms whose images lie 11.8 Å apart. There, at one mean-value k-point, away from Γ, VASP relaxed six defect structures with PBEsol, and then, with r²SCAN, the best at each charge that the defect held. A relaxation stops, often at its first step in the second functional, once it is predicted to gain under 4 meV more in the first or 8 meV in the second, and that gain is counted. One that runs out of steps may have up to 50 meV left. The size correction (after Kumagai and Oba) uses a static permittivity of 15 to 23 by axis.", "The remaining notes are on the crystal's structure and ground state.", "The gap in r²SCAN is typically 20 to 30% too narrow, by our tests."], "caution": "Some of these results are doubtful; see the notes after them.", "structure": {"origin_choice": 2, "cell": {"a": 4.178, "c": 13.923}, "sites": [["Ba", "2c", 0.25, 0.25, 0.1021], ["Ba", "2c", 0.25, 0.25, 0.3801], ["In", "2c", 0.25, 0.25, 0.7663], ["O", "2c", 0.25, 0.25, 0.9179], ["O", "4f", 0.75, 0.25, 0.2591], ["F", "2c", 0.25, 0.25, 0.5743]], "relaxed_in": "r²SCAN", "starting_structure": "a calculated one from the Materials Project"}, "values": {"host_band_gap_eV": 3.62, "stable_charges": [1, 0, -1], "further_charges_may_be_stable": true, "transition_levels": [{"charges": "+1/0", "above_valence_band_eV": 2.72, "below_conduction_band_eV": 0.9}, {"charges": "0/-1", "above_valence_band_eV": 3.26, "below_conduction_band_eV": 0.36}]}, "ground_state": {"method": "r²SCAN", "program": "our DFT code", "energy_above_hull_meV_per_atom": 0, "magnetic_order": "none"}, "notes_on_the_results": {"notes": ["VASP then ran HSE06 on three of the defect's structures and on the perfect cell, with the atoms held. Those are the states that were stable in r²SCAN or might become so, and the hybrid hasn't tested any other charge. The valence-band top is the perfect cell's highest level, moved by r²SCAN's step from its k-point to the true top, and the gap of 3.6 eV is HSE06's by our DFT code.", "As the Fermi level rises through the gap, the defect's charge goes from +1 to 0, then −1. (+1/0) lies 2.72 eV above the valence-band top and 0.90 eV below the conduction-band bottom. (0/−1) lies 3.26 eV above the valence-band top and 0.36 eV below the conduction-band bottom.", "Counting from the valence-band top, the study from r²SCAN's energies, in the same gap, has (+1/0) at 2.66 eV; (0/−1) at 3.28 eV.", "At a charge of +1, its nearest In (at first 2.67 Å away) moves about 0.05 Å inwards, its 5 nearest Ba (at first 2.70 to 3.02 Å away) move about 0.1 Å outwards, and its 4 nearest O (at first 3.12 Å away) move about 0.15 Å inwards. At a charge of 0, with one unpaired electron and 54% of the atoms' spin on five Ba and one In, its nearest In (at first 2.67 Å away) moves about 0.1 Å inwards, its 5 nearest Ba (at first 2.70 to 3.02 Å away) move about 0.05 Å outwards, and its 4 nearest O (at first 3.12 Å away) move by under 0.05 Å on average. At a charge of −1, its nearest In (at first 2.67 Å away) moves about 0.35 Å inwards, its 5 nearest Ba (at first 2.70 to 3.02 Å away) move about 0.05 Å outwards, and its 4 nearest O (at first 3.12 Å away) move about 0.1 Å outwards.", "The study in r²SCAN has these doubts, which the hybrid hasn't tested. With the Fermi level at the conduction-band bottom, O on F's site and a distant vacancy of O together cost 0.9 eV less, so there this vacancy may turn into such a pair.", "HSE06 often makes so wide a gap too narrow, by a few tenths of an eV or, in the widest, by over 2 eV, so levels may lie further from one edge or both than is given, and one just inside the true gap may be missed."]}, "run_times": {"this_property": ["Our DFT code, r²SCAN single point (14 atoms, 36 k-points): 6 s on 4 vCPUs (AMD EPYC).", "Our DFT code, HSE06 single point with band energies (14 atoms, 36 k-points, bands at 1 k-point): 43 s on 16 vCPUs (AMD EPYC).", "Our DFT code, r²SCAN single point with band energies (14 atoms, 147 k-points, bands at 4 k-points): 11 s on 4 vCPUs (AMD EPYC).", "Our DFT code, r²SCAN DFPT Γ-point phonons, permittivity and Born charges with their ground state (14 atoms, 36 k-points, further k-points of its own for the field's response): 23 s on 16 vCPUs (AMD EPYC).", "pydefect, finite-size charge corrections, 7 runs: 2 to 3 s each on 4 vCPUs, summing to 16 s.", "Its runs, timed or not, include those on the perfect crystal, and the semilocal search for the defect's structures."]}}